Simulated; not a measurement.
{"formula": "Pb2PtO6", "space_group": "Pnnm", "property": "orbital make-up of the electronic states", "method": {"name": "r²SCAN, with Löwdin's projections of the states", "program": "our DFT code", "known_error": "In our tests on 61 crystals, our DFT code and VASP agreed within 0.05 eV on a centre and 1 point on a share nine times in ten, but another choice of orbitals often changes a share by 10 to 60% of itself, and typically moves a centre by 0.1 eV, or by 0.3 for an early metal's d and 0.7 for a metal's p."}, "notes": ["Our DFT code projects the states on free atoms' orbitals, made orthogonal by Löwdin's method, and our own script averages over energy, so counts and shares are approximate.", "A shell's centre is the mean energy of the middle 80% of its filled states, over all its element's atoms, and its marks are the means around their 10% and 90% points. Its count includes its share of the bonds, so a formally empty shell has one too.", "What a shell has below the lowest energy that is counted, as in the 2s bands of N, O and F, is left out, so its count can be short.", "Energies are from the valence-band top, and states are counted down to −12 eV, or −17 for Pb 6s. A shell may have gaps between its marks, so its centre is a mean and needn't be a level. Weight in a distant band can pull a mark far out, and the centre too.", "The shares of the highest filled and the lowest empty state are means over any states that are degenerate with them. Those within 0.3 eV can differ, since a flatter band nearby can outweigh that state.", "The rest of the states lies in shells that aren't named, such as most elements' outer s, or in no orbital, as between the atoms. Most metals' empty p shells aren't projected on, so their neighbours' counts and shares take in part of that weight.", "These states are calculated without spin–orbit coupling, which would split Pb 6p and Pt 5d."], "caution": "The crystal's structure or ground state is in some doubt; see the notes after the results.", "values": {"filled_shells": {"Pb 6s": {"electrons_per_atom": 1.0, "centre_eV": -7.4, "lower_mark_eV": -8.7, "upper_mark_eV": -2.9}, "Pb 6p": {"electrons_per_atom": 0.9, "centre_eV": -4.15, "lower_mark_eV": -6.3, "upper_mark_eV": -1.5}, "Pt 5d": {"electrons_per_atom": 7.5, "centre_eV": -3.83, "lower_mark_eV": -6.5, "upper_mark_eV": -0.4}, "O 2p": {"electrons_per_atom": 4.8, "centre_eV": -3.16, "lower_mark_eV": -6.5, "upper_mark_eV": -1.0}}, "shares_within_0.3_eV_of_the_valence_band_top_percent": {"O 2p": 57, "Pt 5d": 39, "Pb 6p": 2, "Pb 6s": 1, "the rest": 2}, "shares_within_0.3_eV_of_the_conduction_band_bottom_percent": {"O 2p": 47, "Pb 6s": 24, "Pt 5d": 13, "Pb 6p": 2, "the rest": 14}, "shares_of_the_highest_filled_state_percent": {"O 2p": 61, "Pt 5d": 36, "Pb 6p": 1, "the rest": 2}, "shares_of_the_lowest_empty_state_percent": {"O 2p": 48, "Pt 5d": 22, "Pb 6s": 17, "Pb 6p": 1, "the rest": 12}}, "structure": {"cell": {"a": 4.942, "b": 5.628, "c": 8.975}, "sites": [["Pb", "4e", 0, 0, 0.1898], ["Pt", "2c", 0, 0.5, 0], ["O", "4g", 0.1984, 0.1938, 0], ["O", "8h", 0.2189, 0.6605, 0.1568]], "relaxed_in": "r²SCAN", "starting_structure": "a calculated one from the Alexandria database"}, "ground_state": {"method": "r²SCAN", "program": "our DFT code", "energy_above_hull_meV_per_atom": 18, "magnetic_order": "none"}, "notes_on_the_results": {"notes": ["The remaining notes are on the crystal's structure and ground state.", "In r²SCAN, a gap as narrow as this crystal's is often half the real one, or less."]}, "run_times": {"this_property": ["Our DFT code, r²SCAN single point with density of states (18 atoms, 120 k-points, 770-point k-mesh for the density of states): 37 s on 16 vCPUs (Intel Xeon)."]}}